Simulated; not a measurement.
{"formula": "SrAu2Ga2", "space_group": "I4/mmm", "property": "orbital make-up of the electronic states", "method": {"name": "r²SCAN, with Löwdin's projections of the states", "program": "our DFT code", "known_error": "In our tests on 61 crystals, our DFT code and VASP agreed within 0.05 eV on a centre and 1 point on a share nine times in ten, but another choice of orbitals often changes a share by 10 to 60% of itself, and typically moves a centre by 0.1 eV, or by 0.3 for an early metal's d and 0.7 for a metal's p."}, "notes": ["Our DFT code projects the states on free atoms' orbitals, made orthogonal by Löwdin's method, and our own script averages over energy, so counts and shares are approximate.", "A shell's centre is the mean energy of the middle 80% of its filled states, over all its element's atoms, and its marks are the means around their 10% and 90% points. Its count includes its share of the bonds, so a formally empty shell has one too.", "Energies are from the Fermi level, and states are counted down to −12 eV, or −17 for Ga 4s and Ga 4p. A shell may have gaps between its marks, so its centre is a mean and needn't be a level. Weight in a distant band can pull a mark far out, and the centre too.", "Densities of states are of both spins, and are converged to about 5%, except beside narrow peaks and in dips. Those at the Fermi level are averaged over about 0.1 eV, so beside a steep edge they take in its tail.", "The rest of the states lies in shells that aren't named, such as most elements' outer s, or in no orbital, as between the atoms. Most metals' empty p shells aren't projected on, so their neighbours' counts and shares take in part of that weight.", "The empty d shell of Sr is projected on for the shares, and not for the counts.", "The d shell of Sr is wide enough to take in part of the neighbours' states, so its weight at the Fermi level can be too high.", "These states are calculated without spin–orbit coupling, which would split Au 5d."], "caution": "The crystal's structure or ground state is in some doubt; see the notes after the results.", "values": {"filled_shells": {"Au 5d": {"electrons_per_atom": 9.6, "centre_eV": -4.91, "lower_mark_eV": -6.1, "upper_mark_eV": -3.7}, "Ga 4s": {"electrons_per_atom": 1.4, "centre_eV": -6.5, "lower_mark_eV": -8.9, "upper_mark_eV": -1.3}, "Ga 4p": {"electrons_per_atom": 2.6, "centre_eV": -2.99, "lower_mark_eV": -6.6, "upper_mark_eV": -0.4}}, "states_at_the_fermi_level_per_eV_per_atom": 0.47, "mean_states_per_eV_per_atom_in_ranges_from_the_fermi_level": {"−1.5 to 0 eV": 0.42, "−0.3 to 0 eV": 0.45, "0 to 0.3 eV": 0.44, "0 to 1.5 eV": 0.36}, "shares_at_the_fermi_level_percent": {"Ga 4p": 49, "Sr 4d": 25, "Au 5d": 10, "Ga 4s": 6, "the rest": 11}, "states_at_the_fermi_level_per_eV_per_atom_of_its_element": {"Sr 4d": 0.58, "Au 5d": 0.11, "Ga 4s": 0.067, "Ga 4p": 0.58}}, "structure": {"cell": {"a": 4.584, "c": 10.256}, "sites": [["Sr", "2a", 0, 0, 0], ["Au", "4d", 0, 0.5, 0.25], ["Ga", "4e", 0, 0, 0.374]], "relaxed_in": "r²SCAN", "starting_structure": "a calculated one from the Open Quantum Materials Database"}, "ground_state": {"method": "r²SCAN", "program": "our DFT code", "energy_above_hull_meV_per_atom": 31, "magnetic_order": "none"}, "notes_on_the_results": {"notes": ["Within 1.5 eV of the Fermi level the density of states, per eV and atom and averaged over about 0.1 eV, is highest (0.49) at −1.45 eV. Within 1.5 eV of the Fermi level it is lowest (0.28) at the upper end of that range.", "The remaining notes are on the crystal's structure and ground state.", "The crystal lies 31 meV per atom above another structure of this formula, one from the Materials Project in space group P4/nmm."]}, "run_times": {"this_property": ["Our DFT code, r²SCAN single point with density of states, 2 runs (5 atoms, 9×9×9 k-mesh, 16×16×16 k-mesh for the density of states): 27 to 64 s each on 4 vCPUs.", "Of these, the runs added for the analysis of the shells (methods run: r²SCAN) used 1.8 vCPU-minutes.", "Of these, the runs added for the analysis of the Fermi level (methods run: r²SCAN) used 4.3 vCPU-minutes.", "A calculation may also rest on runs that weren't added for it."]}}